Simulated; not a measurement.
{"formula": "Na2Sm2Ti3O10", "space_group": "I4/mmm", "property": "point defect", "of": {"defect": "O vacancy", "site_is_one_of": [["O", "4c", 0, 0.5, 0], ["O", "4e", 0, 0, 0.0674], ["O", "4e", 0, 0, 0.2079], ["O", "8g", 0, 0.5, 0.131]]}, "method": {"name": "r²SCAN supercell at one k-point, searched from several starting structures in PBEsol, corrected for its size, and set against HSE06's band edges", "program": "VASP 6.6.1, with our DFT code for the band edges and the permittivity, and pydefect 0.10.1 for the correction", "known_error": "Seven anion vacancies' levels were 0.6 eV from measured ones on average; formation energies were 0.5 eV off for Schottky and Frenkel pairs, nearly all in halides, and a like calculation of neutral oxygen vacancies was 0.8 eV off."}, "notes": ["The remaining notes are on the crystal's structure and ground state.", "Sm is calculated as trivalent, with its 4f electrons held in the core, so their moment and levels are left out. Its PAW file is pslibrary's, regenerated with an added f projector that was set by agreement with VASP.", "Sm's empty 4f level may really lie below the conduction band, and narrow the gap.", "The gap in r²SCAN is usually too narrow, unless a real 4f level lies inside it."], "caution": "Some of these results are doubtful; see the notes after them.", "values": {"stable_charges": null, "transition_levels": null, "formation_energy_with_fermi_level_at_valence_band_top_eV": null, "formation_energy_with_fermi_level_in_mid_gap_eV": null}, "structure": {"cell": {"a": 3.802, "c": 28.394}, "sites": [["Na", "4e", 0, 0, 0.288], ["Sm", "4e", 0, 0, 0.4247], ["Ti", "2a", 0, 0, 0], ["Ti", "4e", 0, 0, 0.1464], ["O", "4c", 0, 0.5, 0], ["O", "4e", 0, 0, 0.0674], ["O", "4e", 0, 0, 0.2079], ["O", "8g", 0, 0.5, 0.131]], "relaxed_in": "r²SCAN", "starting_structure": "a calculated one from the Materials Project"}, "ground_state": {"method": "r²SCAN", "program": "our DFT code", "energy_above_hull_meV_per_atom": 46, "magnetic_order_without_4f_moments": "none"}, "notes_on_the_results": {"notes": ["By its imaginary polar vibration the perfect crystal would distort at 0 K, and these numbers are for the undistorted form.", "Charges from +2 to 0 were calculated, in a supercell of 85 atoms whose images lie 8.5 Å apart. There, at one mean-value k-point, away from Γ, VASP relaxed four defect structures with PBEsol, and then, with r²SCAN, the best at each charge that the defect held. A relaxation stops, often at its first step in the second functional, once it is predicted to gain under 4 meV more in the first or 8 meV in the second, and that gain is counted. One that runs out of steps may have up to 50 meV left. The size correction (after Kumagai and Oba) uses a static permittivity taken as 15 to over 200 by axis. In our DFT code's perturbation theory with r²SCAN a polar vibration is imaginary, at 96i cm⁻¹, so the crystal has no static permittivity of its own, and that vibration is taken as real and very soft. Of the four sites that O has, only three were calculated.", "The band edges are HSE06's, by our DFT code, 3.6 eV apart. Aligned by the mean electrostatic potential, HSE06's valence-band top lies 0.69 eV below r²SCAN's, and its conduction-band bottom 0.40 eV above r²SCAN's, whose gap is 2.55 eV with the supercell's settings. The 4f electrons of Sm are held in the core, so any band edge, level or trapping that they would bring is left out. Unless it is said below, a deep level stays put while those edges move, so its depth changes by that edge's shift.", "The defect's levels aren't settled, since at a charge of +2 and 0 the whole cell rearranged. Started from the same rearrangement, the perfect supercell falls by 3.22 eV in PBEsol, so at the search's rough settings the crystal itself isn't stable.", "These further numbers aren't settled. A state at a charge of +2 isn't counted, since the whole cell rearranged. r²SCAN has only that state, and so no level. The formation energy in mid-gap is then −5.68 eV, under the conditions of growth that favour the defect most."]}, "run_times": {"this_property": ["Our DFT code, r²SCAN single point (17 atoms, 49 k-points): 11 s on 4 vCPUs (AMD EPYC).", "Our DFT code, HSE06 single point with band energies (17 atoms, 49 k-points, bands at 2 k-points): 64 s on 16 vCPUs (AMD EPYC).", "Our DFT code, r²SCAN single point with band energies (17 atoms, 81 k-points, bands at 4 k-points): 14 s on 4 vCPUs (AMD EPYC).", "Our DFT code, r²SCAN DFPT Γ-point phonons, permittivity and Born charges with their ground state (17 atoms, 81 k-points, 400-point k-mesh for the field's response in a reduced basis): 12 min on 16 vCPUs (AMD EPYC).", "pydefect, finite-size charge corrections, 4 runs: 3 to 4 s each on 4 vCPUs, summing to 14 s.", "Its runs, timed or not, include those on the perfect crystal, and any on an element, but not those behind its hull of competing phases."]}}